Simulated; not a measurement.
{"formula": "Mn2PdN", "space_group": "R-3m", "property": "altermagnetism and spin splitting", "method": {"name": "r²SCAN", "program": "dft", "known_error": "Its classing of a given order agreed with a second analysis for all 137 antiferromagnets in our tests, so it is as sure as the calculated order and structure."}, "notes": ["The remaining notes are on the crystal's structure and ground state.", "A non-collinear magnetic order, of which none was calculated, may be lower.", "r²SCAN can give a metal moments that are too large, or that the real one lacks, and can choose the wrong order.", "r²SCAN's large moments on Mn made several metals' volumes over 5% too large in our tests."], "caution": "The crystal's structure or ground state is in some doubt; see the notes after the results.", "structure": {"cell": {"a": 2.925, "c": 19.773}, "sites": [["Mn", "6c", 0, 0, 0.2257], ["Pd", "3a", 0, 0, 0], ["N", "3b", 0, 0, 0.5]], "relaxed_in": "r²SCAN", "starting_structure": "a calculated one from the Alexandria database"}, "values": {"is_altermagnet": false, "largest_spin_moment_within_a_sphere_μB": 3.4}, "ground_state": {"method": "r²SCAN", "program": "dft", "energy_above_hull_meV_per_atom": 71, "magnetic_order": "antiferromagnetic"}, "notes_on_the_results": {"notes": ["In the calculated order, spins are opposed in 2/3 of the Mn–Mn pairs at 2.88 Å and in 2/3 at 2.93 Å. The real crystal's pattern can be another.", "It isn't an altermagnet, since a translation takes one spin's atoms to the other's, which makes the two spins' bands the same at every k-point. None of the orders that were searched is one.", "The remaining notes are on the crystal's structure and ground state.", "In its magnetic order, a distortion strains the crystal by up to 0.9% and shifts atoms by up to 0.05 Å, which is averaged out in the structure that is given."]}}